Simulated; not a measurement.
{"formula": "TbSnGe", "space_group": "Cmcm", "property": "Mössbauer parameters", "of": {"nucleus": "119Sn"}, "method": {"name": "r²SCAN", "program": "our DFT code", "known_error": "In our tests its isomer shifts missed 27 measured ones by 0.12 mm/s on average, and its splittings were typically a quarter off, and too large for tin(II)."}, "notes": ["The parameters are for atoms at rest. Velocities are for the γ ray of 23.87 keV. The splitting has the sign of eQVzz, for the excited level's tabulated quadrupole moment Q of −132 mb (Stone, IAEA, INDC(NDS)-0833, 2021).", "The isomer shift is against CaSnO₃ or SnO₂, from the density at the nucleus by a straight line that is fitted to the measured shifts of 27 sites. How well it ranks similar crystals hasn't been tested. Any hyperfine field from the 4f moments of Tb is left out.", "Spin–orbit coupling is left out, which can move the gradients at and beside Sn. In our tests it moved some heavy elements' by next to nothing, and Bi's in Bi₂Se₃ by over half.", "The remaining notes are on the crystal's structure and ground state.", "Tb is calculated as trivalent, with its 4f electrons held in the core, so their moment and levels are left out. Its PAW file is pslibrary's, regenerated with an added f projector that was set by agreement with VASP.", "The ground state's values with spin–orbit coupling are our DFT code's without it, plus the changes that VASP finds in r²SCAN, since our DFT code can't add it with our PAW files that hold 4f electrons in the core."], "values": {"sites": {"Sn": {"isomer_shift_mm_per_s": 2.08, "quadrupole_splitting_mm_per_s": 1.51, "Vzz_1e21_V_per_m2": -18.1, "asymmetry": 0.16, "Vzz_axis": "along b"}}}, "structure": {"cell": {"a": 4.249, "b": 16.724, "c": 4.033}, "sites": [["Tb", "4c", 0, 0.0959, 0.25], ["Sn", "4c", 0, 0.7441, 0.25], ["Ge", "4c", 0, 0.4503, 0.25]], "relaxed_in": "r²SCAN", "starting_structure": "a calculated one from the Materials Project"}, "ground_state": {"method": "r²SCAN", "program": "our DFT code", "energy_above_hull_meV_per_atom": 0, "magnetic_order_without_4f_moments": "none"}, "notes_on_the_results": {"notes": ["By Löwdin's projections, Sn's valence shell holds 1.38 s and 2.70 p electrons, of which the p orbital along the axis of Vzz holds 1.09 electrons, and the two across it 0.81 each on average. These counts move charge from anions to cations, so they compare only between sites with like neighbours, and to about 0.03 electron. In our tests such counts followed large changes of a gradient, but not always those of about 10%. In a few test crystals an s electron was worth about +3.6 mm/s of shift, and a p electron −0.4."]}, "run_times": {"this_property": ["Our DFT code, r²SCAN single point with electric field gradients, 2 runs (6 atoms): 10 s (1,404 k-points) and 20 s (2,816 k-points) on 16 vCPUs (AMD EPYC).", "Our DFT code, r²SCAN single point (6 atoms, 576 k-points): 22 s on 4 vCPUs (AMD EPYC).", "Together these used 9.5 vCPU-minutes."]}}